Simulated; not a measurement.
{"formula": "La2AuSn2", "space_group": "C2/m", "property": "surface energy and work function", "of": {"face": "(0 1 0)", "termination": "La2AuSn2, with La2AuSn2 at 2.38 Å beneath it as cut"}, "method": {"name": "r²SCAN on a slab", "program": "dft", "known_error": "In our r²SCAN tests on four faces of Fe and Ni, work functions were 0.25 to 1.0 eV too low, and Fe's mean surface energy matched measurement; other magnets' are untested."}, "notes": ["The slab was started in the crystal's magnetic order, and no other was tried at the face.", "The surface stress is rough: in our test on one face of a metal, it went from 0.8 to 1.9 N/m with the mesh and the thickness.", "The cut breaks 16.9 La–Sn (3.31 to 3.59 Å), 6.7 La–Au (3.40 to 3.46 Å), 5.1 La–La (4.17 to 4.20 Å) and 3.4 Au–Sn (2.78 Å) bonds per nm², for the two new faces together.", "The slab is bare and stoichiometric. A learned potential (PET-OMat) chose its cut and starting positions, from which r²SCAN relaxed it. A reconstruction may have been missed, and no other thickness was tried.", "The values leave out spin–orbit coupling.", "The remaining notes are on the crystal's structure and ground state.", "r²SCAN can give a metal moments that are too large, or that the real one lacks, and can choose the wrong order."], "caution": "The crystal's structure or ground state is in some doubt; see the notes after the results.", "values": {"surface_energy_J_per_m2": 1.09, "work_function_eV": 3.45, "tensile_surface_stress_averaged_over_directions_N_per_m": 0.5, "outer_atoms_move_out_from_slab_middle_A": {"La": -0.14, "Au": -0.17, "Sn": {"least": -0.03, "greatest": 0.27}}}, "structure": {"cell": {"a": 11.612, "b": 4.766, "c": 11.561, "beta": 117.91}, "sites": [["La", "4i", 0.0101, 0, 0.3299], ["La", "4i", 0.1858, 0, 0.1079], ["Au", "4i", 0.277, 0, 0.66], ["Sn", "4i", 0.3537, 0, 0.4425], ["Sn", "4i", 0.4756, 0, 0.1169]], "relaxed_in": "r²SCAN", "starting_structure": "a calculated one from the Alexandria database", "slab": {"atoms": 50, "thickness_A": 11.9, "surface_cell": {"a": 11.56, "b": 11.61, "gamma": 62.1}}}, "ground_state": {"method": "r²SCAN", "program": "dft", "energy_above_hull_meV_per_atom": 36, "magnetic_order": "ferromagnetic", "kind_of_order_is_decided_in_this_method": false}, "notes_on_the_results": {"notes": ["The remaining notes are on the crystal's structure and ground state.", "The magnetic order is undecided, since the lowest states are too close to rank with confidence."]}, "run_times": {"this_property": ["The learned potential PET-OMat, first guess at the structure, which DFT may not use (10 atoms): 13 s on 4 vCPUs (AMD EPYC).", "The learned potential PET-OMat, screening and relaxations of candidate slabs, 3 runs (at most 96 atoms): from 29 s (1 face) to 3.3 min (14 faces) on 16 vCPUs (AMD EPYC), summing to 4.5 min.", "r²SCAN relaxation in a fixed cell, 4 runs (spin-polarised, cell with vacuum): from 2.5 min (20 atoms, 64 k-points, 8 steps) to 10 min (50 atoms, 16 k-points, 9 steps) on 16 vCPUs (Intel Xeon), summing to 22 min.", "r²SCAN single point, 7 runs (spin-polarised): from 61 s (20 atoms, 144 k-points, cell with vacuum) to 12 min (50 atoms, 25 k-points, cell with vacuum) on 16 vCPUs, summing to 31 min.", "Together these used 15 vCPU-hours.", "These runs were for 4 cuts of its faces together."]}}